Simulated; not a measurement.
{"formula": "Sr3LaMn2W2O12", "space_group": "P1", "property": "infrared spectrum", "method": {"name": "r²SCAN+U (U = 1.7 eV on Mn and 3 eV on W), from the harmonic vibrations at Γ and the Born charges, with those charges from Berry phases, and with the electronic permittivity in HSE06", "program": "dft", "known_error": "In our tests of r²SCAN on 200 measured infrared and Raman lines of 41 crystals, half of the frequencies were within 1.6% and nine in ten within 7%, soft ones worst, but no intensity was compared with a measurement; none of those tests was on a magnet."}, "notes": ["In our tests HSE06's electronic permittivity was 5% below the measured one in MnO, and 7 to 25% below PBEsol+U's in four oxides.", "By symmetry, the optical modes are 57A, seen in both Raman and infrared spectra.", "Only a few kinds of bond are examined in naming a mode's motion, so it may also stretch others.", "The lines are at their harmonic, transverse frequencies. Stability away from Γ wasn't calculated. Intensities are areas, averaged over directions and for a mole of the formula as it's written. A relative one has the largest as 100. Only the main shares of the kinetic energy are given.", "The values leave out spin–orbit coupling.", "The remaining notes are on the crystal's structure and ground state.", "The gap in r²SCAN+U may be too narrow, but a U on Mo or W can also open a gap in a crystal that is really a metal.", "The magnetic orders were compared without spin–orbit coupling, which is strong on W, and can change which is lowest.", "r²SCAN+U can choose the wrong magnetic order, or give one to a crystal that really has none."], "caution": "Some of these results are doubtful; see the notes after them.", "values": {"infrared_active_lines": 57, "strongest_line_cm-1": 286, "its_intensity_km_per_mol": 1844, "total_intensity_km_per_mol": 20410, "highest_polar_longitudinal_frequency_cm-1": 797, "lines": [{"frequency_cm-1": 79, "symmetry": "A", "relative_intensity": 2, "raman_active": true, "kinetic_energy": "W 43%, Sr 28%, La 15%"}, {"frequency_cm-1": 88, "symmetry": "A", "relative_intensity": 3, "raman_active": true, "kinetic_energy": "Sr 36%, W 30%, La 28%"}, {"frequency_cm-1": 96, "symmetry": "A", "relative_intensity": 1, "raman_active": true, "kinetic_energy": "Sr 54%, La 35%"}, {"frequency_cm-1": 100, "symmetry": "A", "relative_intensity": 3, "raman_active": true, "kinetic_energy": "Sr 61%, La 22%"}, {"frequency_cm-1": 108, "symmetry": "A", "relative_intensity": 3, "raman_active": true, "kinetic_energy": "Sr 55%, O 21%, La 20%"}, {"frequency_cm-1": 112, "symmetry": "A", "relative_intensity": 1, "raman_active": true, "kinetic_energy": "Sr 51%, O 40%"}, {"frequency_cm-1": 116, "symmetry": "A", "relative_intensity": 16, "raman_active": true, "kinetic_energy": "Sr 32%, O 26%, W 20%"}, {"frequency_cm-1": 125, "symmetry": "A", "relative_intensity": 6, "raman_active": true, "kinetic_energy": "W 26%, Mn 24%, Sr 18%"}, {"frequency_cm-1": 130, "symmetry": "A", "relative_intensity": 20, "raman_active": true, "kinetic_energy": "Sr 36%, W 24%, Mn 19%"}, {"frequency_cm-1": 131, "symmetry": "A", "relative_intensity": 7, "raman_active": true, "kinetic_energy": "W 50%, O 18%, Mn 16%"}, {"frequency_cm-1": 137, "symmetry": "A", "relative_intensity": 6, "raman_active": true, "kinetic_energy": "Sr 71%"}, {"frequency_cm-1": 141, "symmetry": "A", "relative_intensity": 14, "raman_active": true, "kinetic_energy": "Sr 56%"}, {"frequency_cm-1": 144, "symmetry": "A", "relative_intensity": 12, "raman_active": true, "kinetic_energy": "Sr 54%, O 23%"}, {"frequency_cm-1": 148, "symmetry": "A", "relative_intensity": 8, "raman_active": true, "kinetic_energy": "O 54%, Sr 25%"}, {"frequency_cm-1": 153, "symmetry": "A", "relative_intensity": 19, "raman_active": true, "kinetic_energy": "Sr 47%, O 21%, W 18%"}, {"frequency_cm-1": 159, "symmetry": "A", "relative_intensity": 1, "raman_active": true, "kinetic_energy": "O 74%, Sr 15%"}, {"frequency_cm-1": 169, "symmetry": "A", "relative_intensity": 0, "raman_active": true, "kinetic_energy": "Sr 53%, O 30%, La 15%"}, {"frequency_cm-1": 176, "symmetry": "A", "relative_intensity": 32, "raman_active": true, "kinetic_energy": "Mn 52%, O 23%, Sr 18%"}, {"frequency_cm-1": 178, "symmetry": "A", "relative_intensity": 8, "raman_active": true, "kinetic_energy": "O 44%, Sr 31%"}, {"frequency_cm-1": 188, "symmetry": "A", "relative_intensity": 30, "raman_active": true, "kinetic_energy": "Mn 60%, O 24%"}, {"frequency_cm-1": 198, "symmetry": "A", "relative_intensity": 40, "raman_active": true, "kinetic_energy": "Mn 62%, O 25%"}, {"frequency_cm-1": 209, "symmetry": "A", "relative_intensity": 28, "raman_active": true, "kinetic_energy": "Mn 48%, O 44%"}, {"frequency_cm-1": 216, "symmetry": "A", "relative_intensity": 44, "raman_active": true, "kinetic_energy": "Mn 52%, O 39%"}, {"frequency_cm-1": 220, "symmetry": "A", "relative_intensity": 1, "raman_active": true, "kinetic_energy": "O 89%"}, {"frequency_cm-1": 231, "symmetry": "A", "relative_intensity": 15, "raman_active": true, "kinetic_energy": "Mn 74%, O 16%"}, {"frequency_cm-1": 236, "symmetry": "A", "relative_intensity": 3, "raman_active": true, "kinetic_energy": "O 67%, Mn 17%"}, {"frequency_cm-1": 246, "symmetry": "A", "relative_intensity": 4, "raman_active": true, "kinetic_energy": "O 65%, W 15%"}, {"frequency_cm-1": 251, "symmetry": "A", "relative_intensity": 3, "raman_active": true, "kinetic_energy": "O 88%"}, {"frequency_cm-1": 259, "symmetry": "A", "relative_intensity": 8, "raman_active": true, "kinetic_energy": "O 84%"}, {"frequency_cm-1": 263, "symmetry": "A", "relative_intensity": 3, "raman_active": true, "kinetic_energy": "O 84%"}, {"frequency_cm-1": 272, "symmetry": "A", "relative_intensity": 3, "raman_active": true, "kinetic_energy": "O 87%"}, {"frequency_cm-1": 283, "symmetry": "A", "relative_intensity": 22, "raman_active": true, "kinetic_energy": "O 76%"}, {"frequency_cm-1": 286, "symmetry": "A", "relative_intensity": 100, "raman_active": true, "kinetic_energy": "O 54%, W 33%"}, {"frequency_cm-1": 302, "symmetry": "A", "relative_intensity": 6, "raman_active": true, "kinetic_energy": "O 83%"}, {"frequency_cm-1": 307, "symmetry": "A", "relative_intensity": 94, "raman_active": true, "kinetic_energy": "O 75%, W 18%"}, {"frequency_cm-1": 320, "symmetry": "A", "relative_intensity": 63, "raman_active": true, "kinetic_energy": "O 87%"}, {"frequency_cm-1": 327, "symmetry": "A", "relative_intensity": 82, "raman_active": true, "kinetic_energy": "O 79%"}, {"frequency_cm-1": 359, "symmetry": "A", "relative_intensity": 1, "raman_active": true, "kinetic_energy": "O 98%"}, {"frequency_cm-1": 369, "symmetry": "A", "relative_intensity": 11, "raman_active": true, "kinetic_energy": "O 81%"}, {"frequency_cm-1": 377, "symmetry": "A", "relative_intensity": 2, "raman_active": true, "kinetic_energy": "O 87%"}, {"frequency_cm-1": 413, "symmetry": "A", "relative_intensity": 2, "raman_active": true, "kinetic_energy": "O 99%"}, {"frequency_cm-1": 416, "symmetry": "A", "relative_intensity": 2, "raman_active": true, "kinetic_energy": "O 98%"}, {"frequency_cm-1": 436, "symmetry": "A", "relative_intensity": 2, "raman_active": true, "kinetic_energy": "O 95%"}, {"frequency_cm-1": 441, "symmetry": "A", "relative_intensity": 0, "raman_active": true, "kinetic_energy": "O 97%"}, {"frequency_cm-1": 459, "symmetry": "A", "relative_intensity": 0, "raman_active": true, "kinetic_energy": "O 99%"}, {"frequency_cm-1": 519, "symmetry": "A", "relative_intensity": 24, "raman_active": true, "kinetic_energy": "O 98%", "motion": "stretches W–O"}, {"frequency_cm-1": 531, "symmetry": "A", "relative_intensity": 23, "raman_active": true, "kinetic_energy": "O 97%", "motion": "stretches W–O"}, {"frequency_cm-1": 552, "symmetry": "A", "relative_intensity": 24, "raman_active": true, "kinetic_energy": "O 97%", "motion": "stretches W–O"}, {"frequency_cm-1": 557, "symmetry": "A", "relative_intensity": 54, "raman_active": true, "kinetic_energy": "O 98%", "motion": "stretches W–O"}, {"frequency_cm-1": 561, "symmetry": "A", "relative_intensity": 70, "raman_active": true, "kinetic_energy": "O 98%", "motion": "stretches W–O"}, {"frequency_cm-1": 577, "symmetry": "A", "relative_intensity": 22, "raman_active": true, "kinetic_energy": "O 97%", "motion": "stretches W–O"}, {"frequency_cm-1": 579, "symmetry": "A", "relative_intensity": 76, "raman_active": true, "kinetic_energy": "O 97%", "motion": "stretches W–O"}, {"frequency_cm-1": 591, "symmetry": "A", "relative_intensity": 39, "raman_active": true, "kinetic_energy": "O 96%", "motion": "stretches W–O"}, {"frequency_cm-1": 598, "symmetry": "A", "relative_intensity": 37, "raman_active": true, "kinetic_energy": "O 94%", "motion": "stretches W–O"}, {"frequency_cm-1": 685, "symmetry": "A", "relative_intensity": 6, "raman_active": true, "kinetic_energy": "O 99%", "motion": "stretches W–O"}, {"frequency_cm-1": 758, "symmetry": "A", "relative_intensity": 0, "raman_active": true, "kinetic_energy": "O 100%", "motion": "stretches W–O"}, {"frequency_cm-1": 797, "symmetry": "A", "relative_intensity": 0, "raman_active": true, "kinetic_energy": "O 100%", "motion": "stretches W–O"}]}, "structure": {"cell": {"a": 5.673, "b": 5.705, "c": 8.063, "alpha": 90.16, "beta": 89.86, "gamma": 90.68}, "sites": [["Sr", "1a", 0, 0, 0], ["Sr", "1a", 0.0194, 0.0764, 0.4974], ["Sr", "1a", 0.5084, 0.5668, 0.4946], ["La", "1a", 0.5083, 0.5009, 0.006], ["Mn", "1a", 0.0082, 0.5382, 0.7461], ["Mn", "1a", 0.5085, 0.0341, 0.2504], ["W", "1a", 0.0109, 0.5376, 0.2497], ["W", "1a", 0.5071, 0.0374, 0.7474], ["O", "1a", 0.0924, 0.5533, 0.0033], ["O", "1a", 0.2006, 0.8121, 0.2829], ["O", "1a", 0.2348, 0.8446, 0.7152], ["O", "1a", 0.2915, 0.3341, 0.2784], ["O", "1a", 0.3196, 0.3123, 0.7162], ["O", "1a", 0.4392, 0.0584, 0.9839], ["O", "1a", 0.5809, 0.0219, 0.5167], ["O", "1a", 0.6951, 0.7625, 0.7918], ["O", "1a", 0.7208, 0.7372, 0.2055], ["O", "1a", 0.7765, 0.2385, 0.7888], ["O", "1a", 0.8055, 0.2738, 0.204], ["O", "1a", 0.9426, 0.5202, 0.4909]], "relaxed_in": "r²SCAN+U (U = 1.7 eV on Mn and 3 eV on W)", "starting_structure": "a calculated one from the Materials Project"}, "ground_state": {"method": "r²SCAN+U", "program": "dft", "energy_above_hull_meV_per_atom": 12, "magnetic_order": "antiferromagnetic"}, "notes_on_the_results": {"notes": ["The second strongest line, at 307 cm⁻¹, is 94% as strong as the strongest, so a small error could make them change places.", "The Born charges, as means over directions and each element's atoms, are 2.56 for Sr, 4.20 for La, 2.83 for Mn, 6.71 for W and −2.58 for O. A line's dipole needn't follow from the mean Born charges, since their principal values run from 5.24 to 7.88 for W and from −4.39 to −1.60 for O.", "The remaining notes are on the crystal's structure and ground state.", "The lowest calculated mixture of competing phases rests on the fitted energy of W, with which that metal's compounds are usually off by 0.1 eV for each of its atoms, and seldom by over 0.3. Alloys and other metal-rich compounds of W are left out in r²SCAN+U, and one of them might lower the mixture."]}, "run_times": {"this_property": ["r²SCAN+U finite-difference Γ-point phonons with their ground state (40 atoms, 48 k-points, spin-polarised): 3.1 h on 16 vCPUs (AMD EPYC).", "r²SCAN+U single point with Berry-phase polarisation, 121 runs (40 atoms, 5×5×5 k-mesh, spin-polarised): 2.4 to 8.2 min each on 16 vCPUs, summing to 7.6 h.", "HSE06 single point (40 atoms, 16 k-points, spin-polarised): 30 min on 16 vCPUs (AMD EPYC).", "HSE06 DFPT permittivity and Born charges with their ground state (40 atoms, 16 k-points, further k-points of its own for the field's response, spin-polarised): 26 min on 32 vCPUs (Intel Xeon).", "Together these used 193 vCPU-hours."]}}